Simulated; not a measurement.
{"formula": "Y2PdCuGa4", "space_group": "Amm2", "property": "optical response and colour of a metal", "method": {"name": "r²SCAN", "program": "dft", "known_error": "In our tests on 21 metals, its reflectance near 633 nm missed the measured one by 4 percentage points in the median, but by 19 to 28 in copper, TiN and AuAl₂, and in an earlier test by 38 in VN."}, "notes": ["The spectrum is that of independent particles, without local fields or spin–orbit coupling. The free electrons' damping isn't calculated, but taken as 0.1 eV. The transitions between bands are smeared by 0.1 eV, and their lifetimes, which would smooth peaks and dips, are left out.", "A reflectance is a flat surface's at normal incidence, and the colour is that of its mirror reflection in daylight. They and ε are means over polarisations. The film is free-standing and has that mean ε, and the sunlight is AM1.5G. The sphere is far smaller than the wavelength, and a value for a range is a mean over photon energy. The dip is the lowest clear local minimum from 390 to 750 nm, and its place is only rough.", "The lowest plasmon is taken as the first energy at which ε₁ rises through zero with an ε₂ under 2, or under 5 if that zero is sharp. The strongest peak of energy loss can lie far higher. Over 8 eV ε₁ often grazes zero, so the plasmon can be many eV wide, and another zero could have counted. Its energy hasn't been tested against measurement."], "structure": {"cell": {"a": 6.549, "b": 4.351, "c": 10.064}, "sites": [["Y", "2a", 0, 0, 0], ["Y", "2b", 0.5, 0, 0.1736], ["Pd", "2a", 0, 0, 0.2895], ["Cu", "2b", 0.5, 0, 0.8823], ["Ga", "4c", 0.1991, 0, 0.7151], ["Ga", "4c", 0.3069, 0, 0.4595]], "relaxed_in": "r²SCAN", "starting_structure": "a calculated one from the Open Quantum Materials Database"}, "values": {"unscreened_plasma_energy_of_free_electrons_eV": 3.36, "least_unscreened_plasma_energy_over_polarisations_eV": 2.74, "polarisation_of_plasmon_and_onset": "along b", "lowest_plasmon_eV": 14.06, "interband_onset_eV": null, "reflectance_percent": {"450 nm": 51, "550 nm": 53, "633 nm": 57, "650 nm": 58}, "permittivity_at_633_nm": {"ε1": -1.8, "ε2": 23}, "dip_in_reflectance": {"wavelength_nm": 390, "reflectance_percent": 47}, "interband_ε2": {"0.5 eV": 40, "0.75 eV": 30, "1 eV": 41, "1.25 eV": 31, "1.5 eV": 28, "2 eV": 22, "3 eV": 13, "5 eV": 9.5}, "plasmonic_quality_−ε1/ε2_at_633_nm": 0.08, "colour_CIELAB": {"L*": 78, "a*": 2, "b*": 3, "C*": 4}, "sunlight_absorbed_by_an_opaque_piece_percent": 44, "daylight_through_a_10_nm_film_percent": 23, "width_of_hyperbolic_range_eV": 0.0, "absorption_of_a_small_sphere_in_water_um2_per_um3": {"400 to 700 nm": 15, "700 to 1350 nm": 4.5}, "mean_interband_ε2_from_800_to_2500_nm": 33}, "ground_state": {"method": "r²SCAN", "program": "dft", "energy_above_hull_meV_per_atom": 12, "magnetic_order": "none"}, "notes_on_the_results": {"notes": ["The free electrons' plasma energy is 3.36 eV (2.7 along a, 3.7 along b and 3.6 along c). The plasmon is given for light polarised along b, where the crystal conducts best. That polarisation's ε₁ first rises through zero at 0.79 eV, but with an ε₂ of 21 that is too damped to count as a plasmon. The lowest zero that is sharp, or has little loss, is the plasmon at 14.06 eV.", "Up to 8 eV, the mean ε₂ of the transitions between bands has a local peak of 41 at 1.0 eV. For light polarised along b, the ε₂ of the transitions between bands is already over 1 at 0.3 eV, the lowest energy that is looked at, so no onset is given. A clear window, in which it stays under 1 just above the plasmon, is looked for only where the plasmon lies under 5 eV.", "At 633 nm, by axis, ε is −4.9 + 22i along a, 2.4 + 21i along b and −2.9 + 26i along c. Depending on the polarisation, it reflects 60% along a, 53% along b and 60% along c, a contrast of 7 points.", "The absorption of a small sphere of it in water has no strong, clear peak between 0.5 and 5 eV, but rises to 58 μm² per μm³ by 5 eV. The sphere's plasmon needs ε₁ near −3.5 and a small ε₂.", "From 1.06 eV to 4.35 eV, ε₁ is negative for one polarisation and positive for another, and that is the widest of several such stretches. But to count as hyperbolic it has to be larger in size than ε₂ in both, and no such range is 0.05 eV wide. Within that stretch it comes nearest at 3.40 eV, where ε is 1.8 + 15i along a, 3.6 + 12i along b and −3.7 + 11i along c."]}, "run_times": {"this_property": ["r²SCAN single point with independent-particle optics (8 atoms, 480 k-points, 240-point k-mesh for the optics, 114 bands, k·p interpolation between the k-points): 1.8 min on 4 vCPUs (AMD EPYC)."]}}